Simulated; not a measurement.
{"formula": "Rh3Sb2As2", "space_group": "P2_1/c", "property": "Bader charges", "method": {"name": "r²SCAN, with Bader's analysis of the density", "program": "our DFT code", "known_error": "In our tests on over 100 crystals, our DFT code's and VASP's mean charges of an element differed by 0.01 e in the median, and by about 0.3 e at most, in perchlorates, where our DFT code's match a calculation with all the electrons."}, "notes": ["Sites are numbered by element in the order of the structure's list, and are given only where an element's atoms differ by 0.05 e or more.", "A Bader charge is not an oxidation state: in a salt it's usually smaller, and in an alloy it also counts how the atoms share the space.", "Our own script averages the atoms' charges, and gives any maximum of the density on a bond between two like atoms of a non-metal or metalloid to those atoms.", "Electrons between the atoms, as in an electride, count as an atom's unless the density has a maximum there.", "The values leave out spin–orbit coupling."], "structure": {"cell": {"a": 6.648, "b": 6.716, "c": 6.569, "beta": 113.55}, "sites": [["Rh", "2a", 0, 0, 0], ["Rh", "4e", 0.3073, 0.0191, 0.794], ["Sb", "4e", 0.1306, 0.6564, 0.8977], ["As", "4e", 0.3632, 0.159, 0.1594]], "relaxed_in": "r²SCAN", "starting_structure": "a calculated one from the Alexandria database"}, "values": {"mean_charges_e": {"Rh": -0.35, "Sb": 0.45, "As": 0.08}, "charges_of_unlike_sites_e": {"Rh1": -0.46, "Rh2": -0.3}, "mean_basin_volumes_Å3": {"Rh": 17.3, "Sb": 22.1, "As": 19.2}}, "ground_state": {"method": "r²SCAN", "program": "our DFT code", "energy_above_hull_meV_per_atom": 98, "magnetic_order": "none"}, "run_times": {"this_property": ["Our DFT code, r²SCAN single point with Bader charges (14 atoms, 336 k-points): 32 s on 16 vCPUs (Intel Xeon)."]}}